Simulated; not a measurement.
{"formula": "LiWBr6", "space_group": "C2/m", "property": "orbital make-up of the electronic states", "method": {"name": "r²SCAN+U+rVV10 (U = 3 eV on W), with Löwdin's projections of the states", "program": "our DFT code", "known_error": "In our tests on eleven compounds of Cr to Ni, VASP's U, which acts on other orbitals than our DFT code's, gave the d states 1 to 9 points more of the valence edge, in one made the lowest empty state another band's, and moved the d states' centre up by up to 0.4 eV and the anion's p down by up to 0.6 in the five where those were compared, while another choice of orbitals often changes a share by 10 to 60% of itself."}, "notes": ["Our DFT code projects the states on free atoms' orbitals, made orthogonal by Löwdin's method, and our own script averages over energy, so counts and shares are approximate.", "A shell's centre is the mean energy of the middle 80% of its filled states, over all its element's atoms, and its marks are the means around their 10% and 90% points. Its count includes its share of the bonds, so a formally empty shell has one too.", "Energies are from the valence-band top, and states are counted down to −17 eV. A shell may have gaps between its marks, so its centre is a mean and needn't be a level. Weight in a distant band can pull a mark far out, and the centre too.", "The U lowers the filled states of the shell that it acts on and raises the empty ones, so these figures depend on its size.", "The shares of the highest filled and the lowest empty state are means over any states that are degenerate with them. Those within 0.3 eV can differ, since a flatter band nearby can outweigh that state.", "The rest of the states lies in shells that aren't named, such as most elements' outer s, or in no orbital, as between the atoms. Most metals' empty p shells aren't projected on, so their neighbours' counts and shares take in part of that weight.", "These states are calculated without spin–orbit coupling, which would split Br 4p and W 5d.", "The remaining notes are on the crystal's structure and ground state.", "The magnetic orders were compared without spin–orbit coupling, which is strong on W, and can change which is lowest.", "r²SCAN+U+rVV10 can choose the wrong magnetic order, or give one to a crystal that really has none."], "caution": "The crystal's structure or ground state is in some doubt; see the notes after the results.", "structure": {"cell": {"a": 6.624, "b": 11.197, "c": 6.55, "beta": 111.72}, "sites": [["Li", "2a", 0, 0, 0], ["W", "2d", 0, 0.5, 0.5], ["Br", "4i", 0.2728, 0, 0.7225], ["Br", "8j", 0.2397, 0.3412, 0.7463]], "relaxed_in": "r²SCAN+U+rVV10 (U = 3 eV on W)", "starting_structure": "a calculated one from the Alexandria database"}, "values": {"filled_shells": {"W 5d": {"electrons_per_atom": 4.3, "centre_eV": null, "lower_mark_eV": null, "upper_mark_eV": -1.0}, "Br 4p": {"electrons_per_atom": 5.3, "centre_eV": -1.83, "lower_mark_eV": -3.9, "upper_mark_eV": -0.4}}, "shares_within_0.3_eV_of_the_valence_band_top_percent": {"Br 4p": 86, "W 5d": 13, "the rest": 1}, "shares_within_0.3_eV_of_the_conduction_band_bottom_percent": {"W 5d": 62, "Br 4p": 36, "the rest": 2}, "shares_of_the_highest_filled_state_percent": {"Br 4p": 71, "W 5d": 27, "the rest": 2}, "shares_of_the_lowest_empty_state_percent": {"W 5d": 66, "Br 4p": 32, "the rest": 2}}, "ground_state": {"method": "r²SCAN+U+rVV10", "program": "our DFT code", "energy_above_hull_meV_per_atom": 23, "magnetic_order": "antiferromagnetic"}, "notes_on_the_results": {"notes": ["Part of W 5d lies far down, among the s bands, which pull its lower mark down to −7.9 eV, and can pull its centre too, which comes out at −3.40 eV, so neither is given as a value.", "The remaining notes are on the crystal's structure and ground state.", "The electrons with a U may settle in several states, and this is the lowest that a search found in this cell.", "The gap in r²SCAN+U+rVV10 may be too narrow, but a U on Mo or W can also open a gap in a crystal that is really a metal."]}, "run_times": {"this_property": ["Our DFT code, r²SCAN+U+rVV10 single point with density of states (16 atoms, 75 k-points, 500-point k-mesh for the density of states, spin-polarised): 1.7 min on 16 vCPUs (Intel Xeon)."]}}